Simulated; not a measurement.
{"formula": "BaLa2Sc2O7", "space_group": "P4_2/mnm", "property": "doping limits", "method": {"name": "r²SCAN supercells of the charged native defects, at one k-point, corrected for their size, and set against HSE06's band edges", "program": "VASP 6.6.1, with our DFT code for the band edges and the permittivity, and pydefect 0.10.1 for the correction", "known_error": "Where two crystals' limits differed by 0.75 eV or more, the one with the lower value had reached the higher measured carrier density in 26 of 26 p-type pairs, mostly against three oxides, and 36 of 47 n-type ones, and in wide gaps the limits can be too hopeful by 0.7 eV or more."}, "notes": ["A limit is the Fermi level at which the first of these native defects costs nothing, and says nothing of whether a dopant dissolves or is shallow.", "The remaining notes are on the crystal's structure and ground state.", "The gap in r²SCAN is typically 20 to 30% too narrow, by our tests."], "caution": "Some of these results are doubtful; see the notes after them.", "values": {"host_band_gap_eV": 5.33, "p_type_limit_above_valence_band_eV": 0.91, "n_type_limit_below_conduction_band_eV": 0.42, "growth_for_these_limits": "the best for each doping"}, "structure": {"cell": {"a": 5.824, "c": 20.663}, "sites": [["Ba", "4f", 0.2418, 0.2418, 0], ["La", "8j", 0.23, 0.23, 0.1836], ["Sc", "8j", 0.2443, 0.2443, 0.4007], ["O", "4e", 0, 0, 0.0942], ["O", "4e", 0, 0, 0.376], ["O", "4g", 0.2813, 0.7187, 0], ["O", "8h", 0, 0.5, 0.11], ["O", "8j", 0.305, 0.305, 0.2921]], "relaxed_in": "r²SCAN", "starting_structure": "a calculated one from the Materials Project"}, "ground_state": {"method": "r²SCAN", "program": "our DFT code", "energy_above_hull_meV_per_atom": 0, "magnetic_order": "none"}, "notes_on_the_results": {"notes": ["The limits are from vacancies of Ba, La, Sc and O; interstitial Ba, La, Sc and O; the antisites O on Ba, O on La, O on Sc, Ba on O, La on O, La on Ba, Sc on O, Sc on Ba, Ba on La and Ba on Sc. Of the sites of O, only three were calculated. Net charges are in brackets, with any spin. With its electrons paired, each is taken at its usual charges, or, if it has none, at growing charges of both signs, up to one that is too great for it, and beyond 4 only as far as its ions' full charges lead. Unpaired electrons are tried where one of those states has a level for them. A listed state needn't be the defect's stable one anywhere in the gap, and at a high charge may include carriers that the host traps beside it. The supercell has 192 atoms, and its images lie 11.6 Å apart. There, at one mean-value k-point, away from Γ, VASP relaxed 136 defect structures with PBEsol, and then, with r²SCAN, each defect's best at each charge that it held. A relaxation stops, often at its first step in the second functional, once it is predicted to gain under 4 meV more in the first or 8 meV in the second, and that gain is counted. One that runs out of steps may have up to 50 meV left. The size correction (after Kumagai and Oba) uses a static permittivity of 25.", "Aligned by the mean electrostatic potential, HSE06's valence-band top lies 0.69 eV below r²SCAN's, and its conduction-band bottom 0.38 eV above r²SCAN's, whose gap is 4.26 eV with the supercell's settings. The chemical potentials are bounded by the crystal's competing phases, calculated in our DFT code with r²SCAN at 0 K, and by O₂ at 1000 K and 1 bar, with free energies from CODATA and the NIST-JANAF tables. Any lower form of its own formula is ignored.", "p-type limit: 0.91 eV, counted from the valence-band top into the gap. With the Fermi level there, the O vacancy (2+) costs nothing. This is in the growth that favours p-type doping most, with chemical potentials, counted from the elements at 0 K, of −4.42 eV for Ba, −7.74 eV for La, −8.34 eV for Sc and −1.10 eV for O, in equilibrium with O₂ gas at 1000 K and 1 bar, solid Ba₂LaSc₃O₈ from our own calculations and solid BaO from the Materials Project.", "In that growth, with the Fermi level at the valence-band top, the formation energies, in the order in which the donors would pin it, are −1.82 eV for the O vacancy (2+), −0.79 eV for La on Ba (+), −0.22 eV for interstitial Sc (3+), 0.00 eV for Sc on O (5+), 0.54 eV for La on O (5+), 0.51 eV for interstitial La (3+), 0.98 eV for Ba on O (4+), 1.42 eV for Sc on O (4+, spin 1/2), 3.35 eV for La on O (4+, spin 1/2), 1.88 eV for interstitial Ba (2+), 1.39 eV for the O vacancy (+, spin 1/2), 4.41 eV for Ba on O (3+, spin 1/2), 4.77 eV for Sc on O (3+), 1.61 eV for Sc on Ba (+), 4.13 eV for interstitial Sc (2+, spin 1/2), 6.61 eV for La on O (3+), 4.61 eV for interstitial La (2+, spin 1/2), 8.06 eV for Ba on O (2+), 8.66 eV for Sc on O (2+, spin 1/2), 4.99 eV for O on Ba (+, spin 1/2), 10.24 eV for La on O (2+, spin 1/2), 5.47 eV for O on Sc (+, spin 1), 6.10 eV for interstitial Ba (+, spin 1/2), 11.77 eV for Ba on O (+, spin 1/2), 12.91 eV for Sc on O (+) and 14.19 eV for La on O (+). For a lower form of Sc on O (5+) there is only a rough estimate from PBEsol, by which it would pin the Fermi level later. Around the O vacancy (2+), its nearest Sc (at first 2.30 Å away) moves about 0.1 Å outwards, and its 3 nearest La (at first 2.33 to 2.53 Å away) move about 0.2 Å outwards.", "n-type limit: 0.42 eV, counted from the conduction-band bottom into the gap. With the Fermi level there, interstitial O (2−) and Ba on La (−) cost nothing. This is in the growth that favours n-type doping most, with chemical potentials, counted from the elements at 0 K, of 0.00 eV for Ba, −0.45 eV for La, −0.85 eV for Sc and −5.96 eV for O, in equilibrium with elemental Ba and solid LaScO₃ from the Materials Project.", "In that growth, with the Fermi level at the conduction-band bottom, the formation energies, in the order in which the acceptors would pin it, are −0.84 eV for interstitial O (2−), −0.42 eV for Ba on La (−), −0.38 eV for the La vacancy (3−), −0.09 eV for the Ba vacancy (2−), 0.67 eV for the Sc vacancy (3−), 1.85 eV for O on Ba (4−), 2.76 eV for O on La (5−), 4.92 eV for O on La (4−, spin 1/2), 4.27 eV for O on Ba (3−, spin 1/2), 5.06 eV for La on O (3−), 3.68 eV for the La vacancy (2−, spin 1/2), 6.66 eV for O on La (3−), 4.81 eV for the Sc vacancy (2−, spin 1/2), 5.43 eV for La on O (2−, spin 1/2), 8.21 eV for O on Sc (3−), 3.17 eV for Ba on Sc (−), 6.43 eV for Ba on O (2−), 6.65 eV for O on Ba (2−), 3.36 eV for interstitial O (−, spin 1/2), 9.22 eV for O on La (2−, spin 1/2), 5.06 eV for the Ba vacancy (−, spin 1/2), 5.09 eV for Sc on O (−), 5.78 eV for La on O (−), 11.65 eV for O on Sc (2−, spin 1/2), 5.98 eV for Ba on O (−, spin 1/2), 10.49 eV for O on Ba (−, spin 1/2), 13.30 eV for O on La (−, spin 1) and 14.73 eV for O on Sc (−). Where a defect costs more at a greater charge, by these energies it never takes that charge with the Fermi level in the gap. For O on Sc (5−) and Sc on O (3−) there is only a rough estimate from PBEsol, by which each would pin the Fermi level later. Interstitial O (2−) has 4 La at 2.35 Å and 4 O at 2.73 Å.", "HSE06 often falls short in a gap this wide. DD-RSH-CAM, a hybrid whose exact exchange follows the crystal's screening in r²SCAN, puts the band edges 6.6 eV apart, by our DFT code and without spin–orbit coupling. In oxides that is often 0.5 eV or more too wide. With its edges in place of HSE06's, the same defects would give a p-type limit of 1.60 eV and an n-type limit of 0.96 eV. In our tests on four oxides and nitrides, published n-type limits lay within about 0.2 eV of DD-RSH-CAM's, and three p-type ones between the two hybrids'.", "O on Ba (2+), O on La (+), O on Sc (3+) and O on Sc (2+) are left out, since each doesn't hold that charge here, and takes electrons from the valence band or from distant atoms. Ba on O (4−) and Ba on O (3−) are left out, since each doesn't hold that charge here, and gives electrons to the conduction band or to distant atoms. Whether a defect holds a charge was tested only in PBEsol or r²SCAN, so a state that is left out might be held with the Fermi level between r²SCAN's band edge and HSE06's. One of the runs for each of Sc on O (5+), O on La (3−), O on La (5−), O on Sc (3−) and O on Sc (2−, spin 1/2) gave no usable energy, so a cheaper form may have been missed. A hole or an electron in a wide orbital that is made of a band's own states is taken to move with that band's edge from r²SCAN to HSE06. The formation energies above include that change, which is 0.69 eV for the Ba vacancy (−, spin 1/2) and 0.76 eV for Ba on O (2−)."]}, "run_times": {"this_property": ["Our DFT code, r²SCAN single point (48 atoms, 16 k-points): 43 s on 4 vCPUs (Intel Xeon).", "Our DFT code, HSE06 single point with band energies (48 atoms, 16 k-points, bands at 2 k-points): 7.2 min on 32 vCPUs (Intel Xeon).", "Our DFT code, r²SCAN single point with band energies (48 atoms, 36 k-points, bands at 4 k-points): 24 s on 16 vCPUs (Intel Xeon).", "Our DFT code, r²SCAN DFPT Γ-point phonons, permittivity and Born charges with their ground state (48 atoms, 16 k-points, 16-point k-mesh for the field's response in a reduced basis): 25 min on 16 vCPUs (AMD EPYC).", "pydefect, finite-size charge corrections, 188 runs: 2 to 5 s each on 4 vCPUs, summing to 10 min.", "Our DFT code, r²SCAN DFPT permittivity and Born charges with their ground state (48 atoms, 16 k-points, 16-point k-mesh for the field's response in a reduced basis): 7.6 min on 16 vCPUs (AMD EPYC).", "Our DFT code, RPA@r²SCAN dielectric matrix at one q-point with its ground state (48 atoms, 2 k-points, 2,924 empty bands, 100 eV screening cutoff): 4.4 min on 16 vCPUs (AMD EPYC).", "Our DFT code, DD-RSH-CAM single point (48 atoms, 16 k-points): 3.5 min on 32 vCPUs (AMD EPYC).", "Our DFT code, DD-RSH-CAM's screened stand-in single point with band energies (48 atoms, 16 k-points, bands at 2 k-points): 5.3 min on 32 vCPUs (AMD EPYC).", "Its runs, timed or not, include those on the perfect crystal, and any on an element, but not those behind its hull of competing phases."]}}